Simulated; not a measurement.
{"material": "amorphous SiO₂/largely crystalline HfO₂ with an oxide layer of 50% Ba and 50% P", "family": "dipole layers between amorphous silica and largely crystalline hafnia", "design": {"dopant": "P", "codopant": "Ba", "share": 50}, "added_cations_1e14_per_cm2": {"Ba": 3.63, "P": 3.63}, "method": "Learned potentials made this structure. NEP89 quenched the two films, and PET-MAD relaxed them, and then, with every mass set to 25 u, melted the middle of the stack at 5000 K, held it at 3200 K for 4.5 ps, cooled it to 1400 K in 9 ps and then to 100 K, and relaxed it. r²SCAN at 500 eV (PAW, Γ point, dipole correction) then relaxed it for up to 12 steps, towards 0.12 eV/Å. Atoms tagged 0 stayed where the potentials put them, and those tagged 2 moved as one body. The undoped stacks' and crystalline oxides' values were calculated beforehand in the DFT code, with the same PAW files. A threshold shift is the vacuum step of a blank, which is the same stack with a layer of HfO₂, less this stack's. In trials with P alone, no chain of bonds joined the silica to the hafnia in 3 of 16 cells. The shift of such a cell is that of two separate faces with the oxide between them, and not of a bonded gate stack.", "check_against_measurements": "This method missed its check: for six elements, differences between mean shifts were 0.32 V off, where 0.25 was allowed and predicting no change gives 0.44. That supports a large change's direction, and not its size. The other quantities are unchecked. No measured shift was compared for Ba. No measured shift was compared for P.", "limits": "There is no silicon channel, gate metal or fixed charge, and the layer was put at the interface by hand. The potentials have no explicit long-range electrostatics. PET-MAD's energies favour large dipoles more than r²SCAN's do, so it probably exaggerates differences between layers. The slab's free faces can set its gap. The melt's height is fixed by an assumed volume for each oxide, which the added thickness mostly repeats.", "note": "This is one small glass. Its step scatters from glass to glass by 0.6 to 1.2 V, depending on the layer, so only the mean of many is a prediction. A state's shares are as the DFT code divides it among the atoms, and another division would give other shares.", "zero_of_the_shifts": "The blank only adds HfO₂ to HfO₂, which should shift nothing, yet its vacuum step lies 0.26 ± 0.05 V from that of the stack with no layer, for an unknown cause. So the zero of these shifts is unsure by about that much, and those from the blank were mostly more negative than the measured ones.", "threshold_shift_of_all_cells_V": {"mean": -0.84, "standard_error": 0.082, "cells": 128, "mean_from_the_stack_with_no_layer": -0.575}, "r2SCAN": {"vacuum_step_hafnia_less_silica_eV": -0.48, "slab_gap_eV": 4.148, "highest_filled_state_shares": {"O": 0.96, "Si": 0.0, "Hf": 0.0, "P": 0.02, "Ba": 0.02}, "lowest_empty_state_shares": {"O": 0.4, "Si": 0.0, "Hf": 0.6, "P": 0.0, "Ba": 0.0}, "threshold_shift_V": -0.809, "largest_force_left_eV_per_angstrom": 0.093, "dopants": {"Ba": {"effective_coordination_number": 6.18, "oxygen_bond_angstrom": 2.82, "share_of_its_oxygens_on_Si": 0.05, "share_of_its_oxygens_on_Hf": 0.57}, "P": {"effective_coordination_number": 3.93, "oxygen_bond_angstrom": 1.544, "share_of_its_oxygens_on_Si": 0.0, "share_of_its_oxygens_on_Hf": 0.5}}, "Si_O_Si_bridges": 48, "oxygens_on_one_Si": 0, "O_O_bonds": 0}, "structure_from_the_learned_potentials": {"cell_angstrom": [10.5, 10.5, 30.0], "elements": "O O O Si O Si Si Si Si O O O Si O O Si O O Si O Si O O Si O Si O Si O Si O O O O O Si O O Si O Si O O O O O O Si O O O O O O O Si O Si Si Si Si O Si O O O O O Si O O O O Hf O Hf Hf O O O O O O O O O Hf Hf O O O Hf O Hf O O O O Hf O Hf O O O Hf O Hf Hf O O O O Hf Hf Hf O Hf Hf O Hf O O O Hf Hf Hf O O O Hf O Hf O O O O O O O O Hf O O O O O O P O Ba O P P Ba Ba O Ba O O O P O O O O O", "tags": "1010011110010111110000110000100011111101010100100001000111101011010101002212212212222111212111222221221121112122122111121111221212211121211112221111111111111111111111", "positions_angstrom": [[3.932, 6.864, 12.108], [8.64, 5.703, 7.544], [2.189, 9.792, 9.184], [5.654, 4.928, 6.734], [6.681, 10.021, 8.844], [5.946, 0.93, 9.105], [0.591, 4.232, 11.831], [2.592, 6.315, 11.37], [1.636, 4.824, 9.22], [6.353, 4.644, 8.181], [8.553, 8.902, 7.426], [0.959, 2.736, 12.285], [1.719, 0.686, 8.525], [8.192, 0.917, 12.014], [7.765, 6.183, 11.836], [9.222, 10.277, 11.439], [4.594, 0.667, 9.98], [0.236, 0.241, 11.839], [2.967, 1.622, 5.956], [2.766, 3.223, 5.645], [8.082, 9.222, 8.923], [2.188, 3.916, 8.014], [7.877, 7.837, 9.758], [1.33, 1.395, 11.443], [8.873, 7.211, 5.397], [7.969, 4.474, 8.391], [9.904, 9.843, 5.385], [2.728, 4.519, 6.599], [9.603, 4.53, 12.346], [0.227, 0.651, 5.926], [0.451, 7.987, 6.766], [4.494, 1.259, 5.463], [7.241, 3.472, 12.098], [9.106, 10.148, 9.809], [8.345, 4.484, 9.941], [2.793, 8.324, 9.382], [1.335, 1.587, 9.821], [6.253, 8.194, 11.804], [8.563, 2.838, 6.003], [2.854, 1.172, 11.916], [8.208, 5.837, 5.973], [6.843, 1.918, 10.028], [2.876, 1.287, 7.55], [5.553, 1.406, 12.291], [8.455, 3.114, 7.617], [5.592, 3.574, 5.869], [1.574, 5.455, 12.321], [9.53, 8.482, 6.212], [0.432, 0.506, 7.542], [6.58, 5.996, 5.926], [1.726, 0.815, 5.264], [2.914, 5.296, 10.127], [4.114, 5.325, 6.86], [0.811, 6.047, 8.553], [7.326, 1.817, 5.588], [7.728, 7.728, 11.381], [4.208, 9.587, 12.174], [4.308, 0.59, 11.591], [4.687, 8.194, 11.514], [1.43, 6.865, 7.301], [6.972, 1.93, 11.647], [1.761, 5.754, 6.15], [8.206, 4.666, 11.541], [0.579, 4.158, 10.216], [8.563, 4.352, 5.317], [1.937, 7.619, 10.61], [5.712, 1.647, 7.701], [4.331, 8.267, 9.916], [5.797, 2.002, 6.13], [8.808, 8.792, 12.007], [2.737, 7.598, 7.931], [9.898, 2.016, 5.622], [8.221, 3.077, 22.923], [9.694, 10.076, 24.307], [6.834, 1.37, 21.007], [9.696, 3.076, 24.307], [1.857, 8.326, 23.204], [1.581, 8.328, 21.045], [0.49, 4.824, 24.675], [2.97, 6.576, 22.92], [9.576, 1.264, 20.916], [5.691, 6.578, 22.726], [8.549, 1.327, 24.736], [3.298, 4.826, 24.734], [8.219, 6.579, 22.924], [6.821, 6.603, 19.1], [5.299, 3.068, 20.674], [0.204, 6.597, 20.592], [0.49, 8.326, 24.678], [1.205, 3.308, 18.944], [5.69, 10.076, 22.726], [5.472, 10.037, 20.582], [5.68, 3.124, 16.489], [8.102, 8.303, 19.23], [0.444, 3.075, 22.719], [5.738, 1.325, 24.683], [2.972, 3.076, 22.919], [8.55, 8.328, 24.736], [4.444, 3.075, 24.31], [9.555, 4.874, 20.931], [7.108, 1.327, 23.211], [3.297, 1.327, 24.733], [3.791, 3.056, 19.274], [9.375, 10.194, 18.946], [7.109, 4.827, 23.21], [2.906, 7.222, 15.027], [5.459, 6.589, 20.596], [8.126, 1.225, 19.422], [0.441, 10.075, 22.72], [6.836, 10.026, 19.078], [0.442, 6.576, 22.721], [8.551, 4.828, 24.735], [2.885, 1.206, 19.393], [7.106, 8.327, 23.213], [1.859, 4.824, 23.204], [1.586, 1.382, 20.973], [0.222, 10.045, 20.574], [2.856, 8.299, 19.243], [4.322, 1.254, 20.91], [4.441, 10.075, 24.31], [6.826, 4.792, 21.04], [4.306, 4.86, 20.934], [1.577, 4.795, 21.054], [2.848, 4.896, 19.448], [1.858, 1.326, 23.204], [9.695, 6.576, 24.307], [4.304, 8.325, 20.7], [5.739, 4.825, 24.68], [9.353, 6.45, 18.979], [4.442, 6.574, 24.31], [5.694, 3.075, 22.726], [8.103, 4.902, 19.436], [8.242, 7.245, 14.976], [9.552, 8.331, 20.688], [3.297, 8.326, 24.732], [0.914, 8.312, 16.157], [0.49, 1.327, 24.675], [9.048, 3.065, 19.282], [6.834, 8.323, 21.045], [4.106, 6.443, 18.992], [0.055, 3.085, 20.672], [2.969, 10.076, 22.92], [8.218, 10.077, 22.923], [5.738, 8.326, 24.685], [8.431, 8.263, 17.216], [2.773, 9.81, 15.356], [0.412, 3.231, 16.48], [1.603, 3.184, 17.383], [2.322, 1.808, 17.371], [4.811, 6.053, 16.333], [6.48, 3.18, 18.956], [2.432, 8.407, 15.852], [6.877, 3.122, 17.386], [10.309, 0.112, 16.354], [5.135, 0.092, 16.279], [7.739, 4.408, 17.301], [10.13, 6.061, 16.281], [6.17, 8.234, 16.078], [1.587, 10.016, 19.069], [1.574, 6.6, 19.107], [7.689, 8.389, 15.807], [2.528, 4.426, 17.282], [7.664, 1.784, 17.352], [3.204, 8.246, 17.239], [4.132, 10.181, 18.941], [7.97, 9.816, 15.329]]}, "structure_after_r2SCAN": {"cell_angstrom": [10.5, 10.5, 30.0], "elements": "O O O Si O Si Si Si Si O O O Si O O Si O O Si O Si O O Si O Si O Si O Si O O O O O Si O O Si O Si O O O O O O Si O O O O O O O Si O Si Si Si Si O Si O O O O O Si O O O O Hf O Hf Hf O O O O O O O O O Hf Hf O O O Hf O Hf O O O O Hf O Hf O O O Hf O Hf Hf O O O O Hf Hf Hf O Hf Hf O Hf O O O Hf Hf Hf O O O Hf O Hf O O O O O O O O Hf O O O O O O P O Ba O P P Ba Ba O Ba O O O P O O O O O", "tags": "1010011110010111110000110000100011111101010100100001000111101011010101002212212212222111212111222221221121112122122111121111221212211121211112221111111111111111111111", "positions_angstrom": [[3.951, 6.909, 12.119], [8.64, 5.703, 7.544], [2.165, 9.786, 9.181], [5.654, 4.928, 6.734], [6.681, 10.021, 8.844], [5.973, 0.938, 9.098], [0.624, 4.223, 11.85], [2.599, 6.34, 11.384], [1.661, 4.838, 9.224], [6.353, 4.644, 8.181], [8.553, 8.902, 7.426], [0.922, 2.71, 12.3], [1.719, 0.686, 8.525], [8.301, 0.975, 11.982], [7.768, 6.195, 11.805], [9.279, 10.294, 11.377], [4.607, 0.688, 9.945], [0.297, 0.221, 11.773], [2.967, 1.622, 5.956], [2.766, 3.223, 5.645], [8.082, 9.222, 8.923], [2.188, 3.916, 8.014], [7.917, 7.855, 9.782], [1.376, 1.401, 11.444], [8.873, 7.211, 5.397], [7.969, 4.474, 8.391], [9.904, 9.843, 5.385], [2.728, 4.519, 6.599], [9.643, 4.608, 12.329], [0.227, 0.651, 5.926], [0.451, 7.987, 6.766], [4.494, 1.259, 5.463], [7.305, 3.477, 12.09], [9.118, 10.181, 9.758], [8.379, 4.476, 9.929], [2.771, 8.323, 9.382], [1.377, 1.603, 9.819], [6.257, 8.266, 11.711], [8.563, 2.838, 6.003], [2.924, 1.288, 11.894], [8.208, 5.837, 5.973], [6.884, 1.915, 10.015], [2.876, 1.287, 7.55], [5.6, 1.423, 12.251], [8.455, 3.114, 7.617], [5.592, 3.574, 5.869], [1.665, 5.396, 12.341], [9.53, 8.482, 6.212], [0.432, 0.506, 7.542], [6.58, 5.996, 5.926], [1.726, 0.815, 5.264], [2.937, 5.347, 10.116], [4.114, 5.325, 6.86], [0.811, 6.047, 8.553], [7.326, 1.817, 5.588], [7.748, 7.762, 11.42], [4.2, 9.638, 12.138], [4.343, 0.637, 11.546], [4.695, 8.245, 11.486], [1.43, 6.865, 7.301], [7.032, 1.939, 11.631], [1.761, 5.754, 6.15], [8.238, 4.691, 11.522], [0.629, 4.16, 10.236], [8.563, 4.352, 5.317], [1.925, 7.626, 10.621], [5.712, 1.647, 7.701], [4.308, 8.279, 9.902], [5.797, 2.002, 6.13], [8.868, 8.83, 11.972], [2.737, 7.598, 7.931], [9.898, 2.016, 5.622], [7.512, 3.569, 21.994], [8.986, 10.568, 23.378], [6.122, 1.873, 20.086], [8.988, 3.568, 23.378], [1.148, 8.818, 22.275], [0.88, 8.811, 20.104], [-0.218, 5.316, 23.746], [2.262, 7.068, 21.99], [8.855, 1.759, 20.001], [4.982, 7.07, 21.796], [7.84, 1.819, 23.807], [2.589, 5.318, 23.804], [7.51, 7.071, 21.994], [6.138, 7.091, 18.2], [4.613, 3.568, 19.745], [-0.491, 7.088, 19.655], [-0.219, 8.818, 23.749], [0.555, 3.659, 18.01], [4.981, 10.568, 21.797], [4.759, 10.54, 19.653], [5.024, 3.618, 15.542], [7.394, 8.807, 18.33], [-0.265, 3.567, 21.79], [5.03, 1.817, 23.753], [2.264, 3.568, 21.99], [7.841, 8.82, 23.807], [3.735, 3.567, 23.38], [8.853, 5.368, 20.001], [6.399, 1.819, 22.282], [2.588, 1.819, 23.804], [3.13, 3.566, 18.344], [8.661, 10.696, 18.026], [6.4, 5.319, 22.28], [1.83, 7.628, 14.189], [4.753, 7.083, 19.661], [7.418, 1.738, 18.509], [-0.268, 10.567, 21.791], [6.125, 10.538, 18.154], [-0.267, 7.068, 21.792], [7.842, 5.32, 23.806], [2.18, 1.722, 18.486], [6.397, 8.819, 22.284], [1.151, 5.316, 22.275], [0.875, 1.884, 20.068], [-0.49, 10.546, 19.648], [2.147, 8.807, 18.312], [3.609, 1.755, 19.988], [3.732, 10.567, 23.381], [6.12, 5.255, 20.098], [3.6, 5.366, 20.01], [0.872, 5.272, 20.103], [2.164, 5.39, 18.521], [1.15, 1.818, 22.274], [8.986, 7.068, 23.378], [3.599, 8.816, 19.762], [5.03, 5.317, 23.751], [8.666, 6.949, 18.048], [3.733, 7.066, 23.381], [4.985, 3.567, 21.796], [7.418, 5.399, 18.506], [7.538, 7.677, 14.118], [8.853, 8.823, 19.768], [2.588, 8.818, 23.802], [0.094, 9.002, 15.365], [-0.219, 1.819, 23.746], [8.383, 3.558, 18.346], [6.126, 8.828, 20.114], [3.409, 6.938, 18.044], [-0.638, 3.568, 19.744], [2.26, 10.568, 21.991], [7.51, 10.569, 21.994], [5.029, 8.818, 23.756], [7.664, 8.755, 16.317], [2.051, 10.224, 14.326], [-0.236, 3.611, 15.543], [0.955, 3.599, 16.446], [1.752, 2.276, 16.408], [3.937, 6.45, 15.32], [5.814, 3.605, 18.012], [1.582, 8.928, 14.954], [6.216, 3.604, 16.441], [9.359, 0.739, 15.386], [4.361, 0.475, 15.411], [7.071, 4.891, 16.386], [9.546, 6.616, 15.413], [5.396, 8.557, 15.188], [0.891, 10.535, 18.173], [0.875, 7.085, 18.16], [6.902, 8.795, 14.932], [1.804, 4.896, 16.363], [7.021, 2.275, 16.386], [2.448, 8.768, 16.285], [3.422, 10.676, 18.021], [7.087, 10.223, 14.42]]}, "run_times": ["melt and quench of 2 cells with the learned potential PET-MAD, 64 runs (166 atoms): 2,567 to 7,205 s each on 4 vCPUs (AMD EPYC, Intel Xeon).", "r²SCAN relaxation, 128 runs (166 atoms): 124 to 1,775 s each on 16 vCPUs (AMD EPYC, Intel Xeon).", "HSE06 single point, 4 runs (166 atoms): 391 to 830 s each on 16 vCPUs (AMD EPYC)."]}